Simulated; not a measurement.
{"formula": "CuAlGeS4", "space_group": "I-4", "property": "point defect", "of": {"defect": "S vacancy"}, "method": {"name": "DD-RSH-CAM supercell at one k-point, with the atoms held where r²SCAN left them after a search in PBEsol, and corrected for its size", "program": "VASP 6.6.1, with our DFT code for the band gap and the permittivities, and pydefect 0.10.1 for the correction", "known_error": "Seven anion vacancies' levels were 0.2 eV from measured ones on average."}, "notes": ["Charges from +2 to 0 were calculated, in a supercell of 56 atoms whose images lie 10.7 Å apart. There, at one mean-value k-point, away from Γ, VASP relaxed eight defect structures with PBEsol, and then, with r²SCAN, the best at each charge that the defect held. A relaxation stops, often at its first step in the second functional, once it is predicted to gain under 4 meV more in the first or 8 meV in the second, and that gain is counted. One that runs out of steps may have up to 50 meV left. The size correction (after Kumagai and Oba) uses a static permittivity of 7.8 to 9.2 by axis.", "Only the nearest neighbours are listed, so longer bonds may be left out.", "The remaining notes are on the crystal's structure and ground state.", "r²SCAN puts Cu's and Ag's filled d levels too high, so such a compound's gap is typically 0.6 to 1.1 eV too narrow, and can close."], "caution": "Some of these results are doubtful; see the notes after them.", "structure": {"cell": {"a": 5.338, "c": 10.031}, "sites": [["Cu", "2a", 0, 0, 0], ["Al", "2b", 0, 0, 0.5], ["Ge", "2c", 0, 0.5, 0.25], ["S", "8g", 0.2452, 0.2498, 0.3719]], "relaxed_in": "r²SCAN", "starting_structure": "a calculated one, made by putting other elements into a structure from the Materials Project or the Crystallography Open Database and relaxing it with the learned potential PET-OMat"}, "values": {"host_band_gap_eV": 3.67, "stable_charges": null, "transition_levels": [{"charges": "+2/0", "above_valence_band_eV": 1.01, "below_conduction_band_eV": 2.67}]}, "ground_state": {"method": "r²SCAN", "program": "our DFT code", "energy_above_hull_meV_per_atom": 0, "magnetic_order": "none"}, "notes_on_the_results": {"notes": ["VASP then ran DD-RSH-CAM on three of the defect's structures and on the perfect cell, with the atoms held. Those are the states that were stable in r²SCAN or might become so, and the hybrid hasn't tested any other charge. The valence-band top is the perfect cell's highest level, moved by r²SCAN's step from its k-point to the true top, and the gap of 3.7 eV is DD-RSH-CAM's by our DFT code. DD-RSH-CAM's share of exact exchange falls from 100% at short range to 16% at long range, which is the inverse of the crystal's electronic permittivity, and is half way between at 0.4 Å. In our tests DD-RSH-CAM gives Cu₂O its measured gap, but makes those of CuCl, CuBr and CuI 0.5 to 0.8 eV too wide.", "The study in r²SCAN has these doubts. A separate search, for the crystal's doping limits, found this defect lower, with a formation energy at the valence-band top of 4.32 eV at a charge of −1 and 6.83 eV at −2. So which charges are stable isn't settled, nor is any level or energy that this undercuts. The hybrid ran only on its structures, so a level beside a charge of −1 and −2 isn't settled here either.", "As the Fermi level rises through the gap, the defect's charge seems to go from +2 to 0. (+2/0) lies 1.01 eV above the valence-band top and 2.67 eV below the conduction-band bottom. It takes more than one electron at once (negative U), and there the charge +1 lies 0.46 eV higher. No negative state was found to be stable in the gap.", "Counting from the valence-band top, the study from r²SCAN's energies, in HSE06's gap of 3.0 eV, has (+2/0) at 0.62 eV. That puts (+2/0) 2.35 eV below HSE06's conduction-band bottom.", "At a charge of +2, one Al atom nearby moves 1.1 Å away from the site, and then has 3 S at 2.20 to 2.24 Å. At a charge of 0, its nearest Ge (at first 2.23 Å away) moves about 0.4 Å inwards, its nearest Al (at first 2.27 Å away) moves about 0.2 Å inwards, and its nearest Cu (at first 2.30 Å away) moves about 0.6 Å outwards.", "No run was made at a negative charge, since the search stops where PBEsol shows no level of the defect's own for more electrons, so such a state isn't ruled out."]}, "run_times": {"this_property": ["Our DFT code, r²SCAN DFPT permittivity and Born charges with their ground state (7 atoms, 5×5×5 k-mesh, further k-points of its own for the field's response): 15 s on 16 vCPUs (AMD EPYC).", "Our DFT code, RPA@r²SCAN dielectric matrix at one q-point with its ground state (7 atoms, 4 k-points, 1,283 empty bands, 150 eV screening cutoff): 11 s on 16 vCPUs (AMD EPYC).", "Our DFT code, DD-RSH-CAM single point (7 atoms, 75 k-points): 20 s on 16 vCPUs (Intel Xeon).", "Our DFT code, DD-RSH-CAM's screened stand-in single point with band energies (7 atoms, 75 k-points, bands at 5 k-points): 95 s on 16 vCPUs (Intel Xeon).", "Our DFT code, r²SCAN single point (7 atoms, 75 k-points): 5 s on 4 vCPUs (AMD EPYC).", "Our DFT code, HSE06 single point with band energies (7 atoms, 75 k-points, bands at 5 k-points): 46 s on 16 vCPUs (AMD EPYC).", "Our DFT code, r²SCAN single point with band energies (7 atoms, 128 k-points, bands at 4 k-points): 8 s on 4 vCPUs (Intel Xeon).", "Our DFT code, r²SCAN DFPT Γ-point phonons, permittivity and Born charges with their ground state (7 atoms, 5×5×5 k-mesh, further k-points of its own for the field's response): 20 s on 16 vCPUs (AMD EPYC).", "pydefect, finite-size charge corrections, 8 runs: 2 to 3 s each on 4 vCPUs, summing to 21 s.", "Its runs, timed or not, include those on the perfect crystal, and the semilocal search for the defect's structures."]}}